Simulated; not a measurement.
{"formula": "La2MgN", "space_group": "Imma", "property": "magnetic ground state among collinear orders", "method": {"name": "r²SCAN+rVV10", "program": "dft", "known_error": "On metals with no moment on V to Ni or in an f shell in our tests, it told rightly whether a magnet has a net moment or is an antiferromagnet in 4 of 7, gave moments to 7 of 18 that have no magnetic order, and made weak magnets' moments several times too large. Its competing phases and elements may have used any of our builds. Put on one zero, their energies agreed within 0.13 meV per atom in nine of ten, but about one magnetic run in fifty ended in another state."}, "notes": ["The polarisation is averaged over about 0.1 eV."], "caution": "Some of these results are doubtful; see the notes after them.", "values": {"magnetic_order": "ferromagnetic", "kind_of_order_is_decided_in_this_method": false, "net_moment_μB_per_formula_unit": 0.21, "magnetisation_T": 0.022, "spin_polarisation_at_fermi_level_percent": 13, "list_of_orders": [{"order": "parallel spins", "energy_meV_per_magnetic_atom": 0}, {"order": "no moments", "energy_meV_per_magnetic_atom": 2.4}]}, "structure": {"cell": {"a": 5.393, "b": 7.721, "c": 10.614}, "sites": [["La", "4a", 0, 0, 0], ["La", "4e", 0, 0.25, 0.3541], ["Mg", "4e", 0, 0.25, 0.6856], ["N", "4e", 0, 0.25, 0.1389]], "relaxed_in": "r²SCAN+rVV10", "starting_structure": "a calculated one from the Alexandria database"}, "ground_state": {"method": "r²SCAN+rVV10", "program": "dft", "energy_above_hull_meV_per_atom": 115}, "notes_on_the_results": {"notes": ["By their coarse meshes of k-points, the list's energies can be several meV off.", "The magnetic order is undecided, since the lowest states are too close to rank with confidence. The values are for one of them. The pairs that N bridges at over 140° are La–N–La at 5.39 Å (177°). The moment lies between the atoms. DFT often gives a metal weak moments that the real one lacks, so this one's may not be real.", "This is the lowest state found from eight collinear starts. The list's distances and energies, per La, are from rougher runs with fewer k-points, on the structure relaxed from parallel spins. With the full k-points, and relaxed only where that promised a gain, the best other state lies 0.5 meV per La higher. Most of the moment lies outside the spheres of the atoms that count as magnetic, so these energies aren't couplings between those atoms' spins."]}}